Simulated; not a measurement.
{"formula": "CaSe", "space_group": "Fm-3m", "property": "point defect", "of": {"defect": "interstitial H"}, "method": {"name": "r²SCAN+rVV10 supercell at one k-point, searched from several starting structures in PBEsol, corrected for its size, and set against HSE06's band edges", "program": "VASP 6.6.1, with our DFT code for the band edges and the permittivity, and pydefect 0.10.1 for the correction", "known_error": "Hydrogen's levels were 0.07 eV from measured ones on average in eight semiconductors; formation energies were 0.5 eV off for Schottky and Frenkel pairs, nearly all in halides, and a like calculation of neutral oxygen vacancies was 0.8 eV off."}, "notes": ["Charges from +1 to −1 were calculated, in a supercell of 54 atoms whose images lie 12.5 Å apart. There, at one mean-value k-point, away from Γ, VASP relaxed nine defect structures with PBEsol, and then, with r²SCAN+rVV10, the best at each charge that the defect held. A relaxation stops, often at its first step in the second functional, once it is predicted to gain under 4 meV more in the first or 8 meV in the second, and that gain is counted. One that runs out of steps may have up to 50 meV left. The size correction (after Kumagai and Oba) uses a static permittivity of 10.8.", "H₂ is taken as no richer than at 1000 K and 1 bar, and all else is at 0 K.", "The remaining notes are on the crystal's structure and ground state.", "The gap in r²SCAN+rVV10 is typically 20 to 30% too narrow, by our tests."], "caution": "Some of these results are doubtful; see the notes after them.", "values": {"host_band_gap_eV": 2.97, "stable_charges": [1, -1], "transition_levels": [{"charges": "+1/-1", "above_valence_band_eV": 1.66, "below_conduction_band_eV": 1.31}], "formation_energy_with_fermi_level_at_valence_band_top_eV": {"+1": 0.77, "0": 2.68, "-1": 4.08}, "formation_energy_with_fermi_level_in_mid_gap_eV": 2.25, "growth_for_these_energies": {"favours_the_defect": "most", "chemical_potentials_from_elements_at_0_K_eV": {"H": -0.71}, "in_equilibrium_with": ["H₂ gas at 1000 K and 1 bar"]}, "capture_of_a_carrier": {"charge_before": 0, "captures": "electron", "zero_phonon_line_eV": 1.56, "relaxation_energy_eV": 0.78, "mean_phonon_energy_meV": 23, "huang_rhys_factor": 33.5, "classical_barrier_to_nonradiative_capture_eV": 0.2, "emission_peak_if_radiative_eV": 0.78, "emission_width_at_300_K_eV": 0.49}}, "structure": {"cell": {"a": 5.908}, "sites": [["Ca", "4a", 0, 0, 0], ["Se", "4b", 0.5, 0.5, 0.5]], "relaxed_in": "r²SCAN+rVV10", "starting_structure": "a measured one from the Crystallography Open Database"}, "ground_state": {"method": "r²SCAN+rVV10", "program": "our DFT code", "energy_above_hull_meV_per_atom": 0, "magnetic_order": "none"}, "notes_on_the_results": {"notes": ["Aligned by the mean electrostatic potential, HSE06's valence-band top lies 0.29 eV below r²SCAN+rVV10's, and its conduction-band bottom 0.22 eV above r²SCAN+rVV10's, whose gap is 2.45 eV with the supercell's settings. Unless it is said below, a deep level stays put while those edges move, so its depth changes by that edge's shift.", "The level (+1/−1) takes more than one electron at once (negative U), and there the charge 0 lies 0.26 eV higher.", "At a charge of +1, it has 1 Se at 1.51 Å. At a charge of −1, it has 4 Ca at 2.30 to 2.34 Å and 4 Se at 2.75 to 2.78 Å.", "At a charge of 0 the defect can capture an electron from the conduction-band bottom, which frees 1.56 eV. The atoms then move, by 3.5 amu^½ Å in mass-weighted distance, and give 0.78 eV to phonons, so the emission peaks at 0.78 eV. Of that relaxation, 0.16 eV is the correction for the cell's size, mostly for the ions' polarisation beyond it. The motion and its forces are only those within the cell. By the forces that set off that motion, the phonons' mean energy is 23 meV, and so the Huang–Rhys factor is 34. That makes the band 0.32 eV wide at half its height in the cold, and 0.49 eV at 300 K. The two states' parabolas cross 0.20 eV up, which is the classical barrier to capture without light. Any error in HSE06's gap passes into these energies. This capture is at the level (0/−1), 1.40 eV above the valence-band top and 1.56 eV below the conduction-band bottom. That isn't among the levels above, since the state at a charge of 0 misses being stable by 0.26 eV where it comes nearest. In that state, with one unpaired electron and 42% of the atoms' spin on one H, it has 4 Ca at 2.51 Å and 4 Se at 2.62 Å. Stiff modes rule the phonons' mean energy, so the Huang–Rhys factor is a lower bound. In our tests in GaN, this method's emission peaks were 0.15 to 0.9 eV too low.", "Only the nearest neighbours are listed, so longer bonds may be left out. HSE06 often makes so wide a gap too narrow, by a few tenths of an eV or, in the widest, by over 2 eV, so levels may lie further from one edge or both than is given, and one just inside the true gap may be missed. The edges' error also passes into the formation energies of charged states, and of those with a shallow or localised carrier."]}, "run_times": {"this_property": ["Our DFT code, r²SCAN single point, 2 runs (2 atoms): 4 s (6×6×6 k-mesh) and 4 s (9×9×9 k-mesh) on 4 vCPUs (AMD EPYC).", "Our DFT code, r²SCAN single point with band energies, 2 runs (2 atoms, 6×6×6 k-mesh): 4 s (bands at 46 k-points) and 4 s (bands at 6 k-points) on 4 vCPUs (AMD EPYC).", "Our DFT code, HSE06 single point (2 atoms, 6×6×6 k-mesh): 4 s on 16 vCPUs (AMD EPYC).", "Our DFT code, r²SCAN single point with band energies (2 atoms, 7×7×7 k-mesh, bands at 4 k-points): 4 s on 4 vCPUs (AMD EPYC).", "Our DFT code, r²SCAN DFPT Γ-point phonons, permittivity and Born charges with their ground state (2 atoms, 6×6×6 k-mesh, further k-points of its own for the field's response): 11 s on 4 vCPUs (AMD EPYC).", "pydefect, finite-size charge corrections, 11 runs: 2 to 4 s each on 4 vCPUs (AMD EPYC), summing to 29 s.", "Its runs, timed or not, include those on the perfect crystal, and any on an element, but not those behind its hull of competing phases."]}}